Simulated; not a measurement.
{"formula": "K5UO5", "space_group": "C2/m", "property": "relaxed structure and formation energy", "method": {"name": "r²SCAN+U (U = 1 eV on uranium)", "program": "dft", "known_error": "On oxides and halides of Ce and uranium in our tests, it missed measured formation enthalpies by 0.04 eV per atom on average."}, "notes": ["A learned potential took the relaxation's first steps, and DFT finished it. No distortion of lower symmetry was looked for, except any that an order of spins or orbitals brings, so the crystal may be unstable against one.", "The values with spin–orbit coupling rest on a further run, with no atom moved and the spins started along c. All the others leave it out.", "The hull is built from a list of measured and predicted phases of these elements, in the same method. Most of those were relaxed by a learned potential and then loosely by DFT, which in a few left the potential's cell as it was.", "The energies of the metals with a U, and of O₂, F₂ and Cl₂, each have a shift that is fitted to measured formation enthalpies.", "A label such as K1 counts that element's sites, in the structure's order.", "The formation energy is relative to bcc K, uranium's fitted energy and O₂'s fitted energy.", "Our list of phases has no other structure of this formula, so none was compared.", "The moments on uranium are the spins alone, without the orbital moment, which opposes the spin and is usually as large or larger. The real moments on uranium, and their order, may be quite different, or they may vanish.", "Uranium has no stable isotope, so this crystal is radioactive.", "Its gap is called direct or indirect in the zone of the magnetic cell, which is twice as large as the crystal's primitive cell and folds its bands.", "The formation energy isn't corrected for spin–orbit coupling.", "In our tests on UO₂, CeO₂ and CeF₃, the gap in r²SCAN+U was about 1 to 3 eV too narrow (against the measured gaps in Chen and Kaltsoyannis, J. Phys. Chem. C 126, 11426, 2022; Lukens et al., Chemical Science, 2023; and Itoh et al., Journal of Luminescence, 2009).", "With spin–orbit coupling a gap in r²SCAN+U is usually too narrow, so it needn't be nearer the real one than the gap without.", "r²SCAN+U can choose the wrong magnetic order, or give one to a crystal that really has none."], "caution": "Some of these results are doubtful; see the notes after them.", "values": {"formation_energy_eV_per_atom": -2.22, "energy_above_hull_meV_per_atom": 26, "band_gap_eV": 1.37, "gap_is_direct": true, "least_direct_gap_eV": 1.37, "density_g_per_cm3": 4.05, "volume_Å3_per_atom": 19.14, "magnetic_order": "antiferromagnetic", "kind_of_order_is_decided_in_this_method": true, "net_moment_μB_per_formula_unit": 0.0, "band_gap_with_spin_orbit_eV": 1.24, "dimensions_of_bonding": 3, "is_polar": false, "nearest_neighbours_Å": {"U–O": 2.1, "K–O": 2.58}, "neighbours": {"K1": "4 O (2 at 2.58 and 2 at 2.65 Å) [KO₄, flat, with angles of 70, 110 and 180°]", "K2": "5 O at 2.60 to 3.02 Å [distorted KO₅ square pyramid]", "K3": "5 O at 2.58 to 2.80 Å", "U": "6 O (2 at 2.10, 2 at 2.14 and 2 at 2.49 Å) [UO₆ octahedron, uneven bonds]", "O1": "2 U at 2.49 Å and 4 K (2 at 2.71 and 2 at 2.75 Å)", "O2 and O3": "1 U at 2.10 to 2.14 Å and 5 K at 2.58 to 3.02 Å"}, "shortest_distances_of_other_pairs_Å": {"K–K": 3.33, "K–U": 3.64}, "lowest_mixture_of_other_formulas": [{"formula": "K6UO6", "space_group": "R-3", "share_of_atoms": 0.591, "formation_energy_eV_per_atom": -2.205, "structure_is_by_analogy": true}, {"formula": "K3UO4", "space_group": "P2/c", "share_of_atoms": 0.364, "formation_energy_eV_per_atom": -2.591, "structure_is_by_analogy": true}, {"formula": "K", "share_of_atoms": 0.045}], "energy_above_that_mixture_meV_per_atom": 26}, "structure": {"cell": {"a": 12.303, "b": 4.982, "c": 7.286, "beta": 109.49}, "sites": [["K", "2a", 0, 0, 0], ["K", "4i", 0.3036, 0, 0.1867], ["K", "4i", 0.3245, 0, 0.6545], ["U", "2c", 0, 0, 0.5], ["O", "2d", 0, 0.5, 0.5], ["O", "4i", 0.1257, 0, 0.363], ["O", "4i", 0.1322, 0, 0.7785]], "relaxed_in": "r²SCAN+U (U = 1 eV on uranium)", "before_relaxation": {"source": "a guess, made by putting other elements into a known structure and scaling its cell", "space_group": "C2/m", "cell": {"a": 12.657, "b": 5.111, "c": 7.509, "beta": 109}, "sites": [["K", "2a", 0, 0, 0], ["K", "4i", 0.3065, 0, 0.1843], ["K", "4i", 0.3228, 0, 0.6498], ["U", "2c", 0, 0, 0.5], ["O", "2d", 0, 0.5, 0.5], ["O", "4i", 0.1251, 0, 0.3594], ["O", "4i", 0.1319, 0, 0.7759]]}}, "notes_on_the_results": {"notes": ["Through its 6 O, U shares corners with 2 U (U–O–U 180°). That count leaves out K.", "Occupations of the f shells' natural orbitals, out of 1 for each spin, with U = 1 eV on uranium: U, majority 1.00, 0.28, 0.26, 0.14, 0.10, 0.07 × 2 and minority 0.21, 0.20, 0.11, 0.10, 0.07 × 2, 0.00. These 5f orbitals are found without spin–orbit coupling, which would mix them, so the real states are combinations of them.", "The electrons with a U may settle in several states, and this is the lowest that a search found in this cell."]}, "run_times": {"relaxation_and_ground_state": ["The learned potential PET-OMat, first guess at the structure, which DFT may not use (11 atoms): 8 s on 4 vCPUs (Intel Xeon).", "r²SCAN+U single point, 9 runs: from 15 s (11 atoms, 48 k-points, light settings) to 41 s (22 atoms, 25 k-points, spin-polarised, light settings) on 4 vCPUs, summing to 4.8 min.", "r²SCAN+U single point, 8 runs (spin-polarised): from 16 s (22 atoms, 24 k-points, light settings) to 50 s (22 atoms, 96 k-points) on 16 vCPUs (Intel Xeon), summing to 3.6 min.", "r²SCAN+U search for the lowest filling of the orbitals, 2 runs (spin-polarised, light settings): 14 s (11 atoms, 15 k-points) and 56 s (22 atoms, 8 k-points) on 4 vCPUs (Intel Xeon).", "r²SCAN+U relaxation (11 atoms, 100 k-points, spin-polarised, 8 steps): 2.8 min on 16 vCPUs (Intel Xeon).", "r²SCAN+U single point with band energies, 3 runs (22 atoms, spin-polarised): from 18 s (18 k-points, bands at 14 k-points) to 79 s (96 k-points, bands at 125 k-points) on 16 vCPUs (Intel Xeon), summing to 2.8 min.", "r²SCAN+U+SOC single point with band energies, 2 runs (22 atoms, 18 k-points): 2.8 min (bands at 14 k-points) and 35 min (with a search for the band edges over many further k-points) on 16 vCPUs (Intel Xeon).", "Together these used 13 vCPU-hours."]}}